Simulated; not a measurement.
{"formula": "K7O2IBr2", "space_group": "I4/mmm", "property": "band gap", "method": {"name": "HSE06, without phonons or spin–orbit coupling, but for the values that name the coupling", "program": "dft", "known_error": "In our tests on 150 semiconductors to which it gave 1 to 4 eV, HSE06 missed the measured gap by 0.3 eV on average, and was up to about 1 eV too narrow in ionic ones."}, "notes": ["The change that spin–orbit coupling makes to the gap is from HSE06 made self-consistent with it."], "structure": {"cell": {"a": 5.172, "c": 26.812}, "sites": [["K", "2a", 0, 0, 0], ["K", "4e", 0, 0, 0.1928], ["K", "8g", 0, 0.5, 0.0986], ["O", "4e", 0, 0, 0.0989], ["I", "2b", 0, 0, 0.5], ["Br", "4e", 0, 0, 0.3156]], "relaxed_in": "r²SCAN+rVV10", "starting_structure": "a calculated one from the Alexandria database"}, "values": {"band_gap_eV": 2.19, "gap_type": "direct", "valence_top_at": "Γ", "conduction_bottom_at": "Γ", "least_direct_gap_eV": 2.19, "band_gap_with_spin_orbit_eV": 2.17, "least_direct_gap_with_spin_orbit_eV": 2.17}, "ground_state": {"method": "r²SCAN+rVV10", "program": "dft", "energy_above_hull_meV_per_atom": 2, "band_gap_eV": 1.31, "band_gap_with_spin_orbit_eV": 1.3, "magnetic_order": "none"}, "run_times": {"this_property": ["HSE06 single point with band energies (12 atoms, 49 k-points, bands at 4 k-points): 12 s on 16 vCPUs (AMD EPYC).", "HSE06 single point (12 atoms, 25 k-points): 12 s on 16 vCPUs (Intel Xeon).", "HSE06+SOC single point (12 atoms, 25 k-points): 39 s on 16 vCPUs (Intel Xeon).", "Together these used 17 vCPU-minutes."]}}